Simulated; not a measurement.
{"formula": "Cu3Ni3Se8", "space_group": "R-3m", "property": "plasma frequency and Fermi velocity", "method": {"name": "r²SCAN", "program": "The DFT code and BoltzTraP2 26.3.1", "known_error": "In our tests on 28 metals, its plasma frequencies missed the measured ones by 13% in the median and were mostly too high, most of all in the magnets Fe and FeSn, at 1.7 and 2.6 times the measured."}, "notes": ["BoltzTraP2 interpolated the bands from 580 irreducible k-points. The sums over the Fermi surface are at 300 K, without spin–orbit coupling. The plasma frequency is Drude's, unscreened. All electrons are taken to have one mean free path λ, which isn't calculated. Correlations that make electrons heavier are left out.", "These are the figures of the magnetic order that is given, and can change much with that order.", "The remaining notes are on the crystal's structure and ground state.", "Without a U, r²SCAN can turn an insulating sulfide or selenide with moments into a metal, as r²SCAN did GaV₄S₈ in our tests, though most such metals had no gap in HSE06 either.", "r²SCAN can give a metal moments that are too large, or that the real one lacks, and can choose the wrong order."], "structure": {"cell": {"a": 7.142, "c": 17.574}, "sites": [["Cu", "3a", 0, 0, 0], ["Cu", "6c", 0, 0, 0.3759], ["Ni", "9d", 0.5, 0, 0.5], ["Se", "6c", 0, 0, 0.2397], ["Se", "18h", 0.1546, 0.8454, 0.0892]], "relaxed_in": "r²SCAN", "starting_structure": "a calculated one from the Alexandria database"}, "values": {"plasma_frequency_eV": 3.27, "rms_fermi_velocity_1e5_m_per_s": 3.72, "resistivity_times_mean_free_path_1e-16_ohm_m2": 18.0, "lowest_plasma_frequency_eV": 3.04, "highest_plasma_frequency_eV": 3.38, "resistivity_times_mean_free_path_along_best_axis_1e-16_ohm_m2": 16.8, "resistivity_times_mean_free_path_along_worst_axis_1e-16_ohm_m2": 21.0, "spin_polarisation_of_current_percent": 42}, "ground_state": {"method": "r²SCAN", "program": "dft", "energy_above_hull_meV_per_atom": 26, "magnetic_order": "ferromagnetic"}, "notes_on_the_results": {"notes": ["The plasma frequency is 3.38 eV in the ab plane and 3.04 along c, with a root mean square of 3.27.", "The resistivity times λ is 16.8 × 10⁻¹⁶ Ω m² in the ab plane and 21.0 along c, with a harmonic mean of 18.0.", "The mean plasma frequency is 2.76 eV for the majority spin and 1.75 eV for the minority spin, which add in squares. In these sums the two spins have 0.38 and 0.16 states per eV and atom, with root-mean-square velocities of 3.74 and 3.66 × 10⁵ m/s. With one relaxation time, the current's spin polarisation is 42%, in favour of the majority spin."]}, "run_times": {"this_property": ["r²SCAN single point with band energies, 8 runs (14 atoms, 7×7×7 k-mesh, spin-polarised): from 25 s (bands at 44 k-points) to 87 s (bands at 320 k-points) on 16 vCPUs, summing to 6.7 min.", "BoltzTraP2, band interpolation and Boltzmann transport, 4 runs (14 atoms, 17 bands): from 3 s (44 irreducible k-points) to 6 s (580 irreducible k-points) on 4 vCPUs (Intel Xeon), summing to 18 s.", "Together these used 1.8 vCPU-hours."]}}